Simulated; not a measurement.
{"formula": "La8Co3Pd2", "space_group": "C2/m", "property": "electric field gradients and quadrupole couplings", "method": {"name": "r²SCAN", "program": "our DFT code", "known_error": "In our tests on 74 crystals, 83 quadrupole couplings of various elements lay typically 10% from the measured ones, and within 25% four times in five, though small ones can be far off."}, "notes": ["The gradients are for atoms at rest. Vzz is the tensor's principal value of largest size. A coupling is the size of eQVzz/h, for the isotope's tabulated quadrupole moment Q (Stone, IAEA, INDC(NDS)-0833, 2021). A site's number counts its element's sites in the structure's order.", "The gradient at Pd is what is left of large parts that cancel. In our repeats of gradients over 0.3 × 10²¹ V/m² that passed our other checks, our DFT code's and VASP's sizes differed by over a quarter at 3 of 36 sites of Pd and 12 of 55 of Pt.", "At La1, La2, La3 and Pd, a coarser mesh of k-points may change the gradient by up to a quarter, or by 0.04 × 10²¹ V/m² where it is small.", "The remaining notes are on the crystal's structure and ground state.", "r²SCAN puts the magnetic metals Cr, Fe and Co too low in energy beside many of their compounds, so one that has been made can seem unstable, most of all where that element is among its competing phases."], "caution": "Some of these results are doubtful; see the notes after them.", "values": {"sites": {"La1": {"Vzz_1e21_V_per_m2": 8.71, "asymmetry": 0.27, "isotope": "139La", "quadrupole_coupling_size_MHz": 43.4, "highest_NQR_line_MHz": 9.22}, "La2": {"Vzz_1e21_V_per_m2": 4.67, "asymmetry": 0.47, "isotope": "139La", "quadrupole_coupling_size_MHz": 23.3, "highest_NQR_line_MHz": 4.87}, "La3": {"Vzz_1e21_V_per_m2": 3.95, "asymmetry": 0.76, "isotope": "139La", "quadrupole_coupling_size_MHz": 19.7, "highest_NQR_line_MHz": 3.95}, "Co1": {"Vzz_1e21_V_per_m2": 2.93, "asymmetry": 0.32, "Vzz_axis": "towards a neighbouring La", "isotope": "59Co", "quadrupole_coupling_size_MHz": 29.7, "highest_NQR_line_MHz": 6.31}, "Co2": {"Vzz_1e21_V_per_m2": -2.27, "asymmetry": 0.66, "Vzz_axis": "at 48° to its shortest bond (to La)", "isotope": "59Co", "quadrupole_coupling_size_MHz": 23.0, "highest_NQR_line_MHz": 4.71}, "Pd": {"Vzz_1e21_V_per_m2": -3.84, "asymmetry": 0.87, "isotope": "105Pd", "quadrupole_coupling_size_MHz": 61.3, "highest_NQR_line_MHz": 16.6}}}, "structure": {"cell": {"a": 13.381, "b": 8.395, "c": 6.968, "beta": 91.17}, "sites": [["La", "4i", 0.1091, 0, 0.3249], ["La", "4i", 0.3888, 0, 0.6402], ["La", "8j", 0.1193, 0.2377, 0.83], ["Co", "2a", 0, 0, 0], ["Co", "4h", 0, 0.2608, 0.5], ["Pd", "4i", 0.2608, 0, 0.9972]], "relaxed_in": "r²SCAN", "starting_structure": "a calculated one from the Alexandria database"}, "ground_state": {"method": "r²SCAN", "program": "our DFT code", "energy_above_hull_meV_per_atom": 122, "magnetic_order": "none"}, "notes_on_the_results": {"notes": ["By Löwdin's projections, Co1's d orbitals hold 8.02 electrons, and dxy + dx²−y² − (dxz + dyz)/2 − dz² is 0.00, with z along the axis of Vzz; Co2's d orbitals hold 8.02 electrons, and dxy + dx²−y² − (dxz + dyz)/2 − dz² is −0.05, with z along the axis of Vzz. These counts move charge from anions to cations, so they compare only between sites with like neighbours, and to about 0.03 electron. A positive imbalance makes Vzz more positive, but uneven p orbitals, which aren't counted, often outweigh it.", "Where the asymmetry is near 1, Vzz's sign and axis say little."]}, "run_times": {"this_property": ["Our DFT code, r²SCAN single point with electric field gradients, 2 runs (13 atoms): 22 s (240 k-points) and 49 s (504 k-points) on 16 vCPUs (AMD EPYC).", "Our DFT code, r²SCAN single point (13 atoms, 240 k-points): 34 s on 16 vCPUs (AMD EPYC).", "Together these used 28 vCPU-minutes."]}}